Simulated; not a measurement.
{"formula": "BiBO3", "space_group": "R-3c", "property": "refractive index and optical absorption", "method": {"name": "r²SCAN with spin–orbit coupling, by independent particles, with the shift that would give HSE06's gap without the coupling, and without excitons, local fields or phonons", "program": "dft", "known_error": "In our tests it missed 15 measured gaps of compounds of Tl, Pb or Bi by 0.4 eV on average, mostly too low, and eight refractive indices were 4% too high."}, "notes": ["Each transition is smeared by 0.1 eV, which limits how well an onset is placed.", "The remaining notes are on the crystal's structure and ground state.", "With spin–orbit coupling a gap in r²SCAN is usually too narrow, so it needn't be nearer the real one than the gap without."], "caution": "The crystal's structure or ground state is in some doubt; see the notes after the results.", "structure": {"cell": {"a": 5.116, "c": 17.255}, "sites": [["Bi", "6b", 0, 0, 0], ["B", "6a", 0, 0, 0.25], ["O", "18e", 0.2696, 0, 0.25]], "relaxed_in": "r²SCAN", "starting_structure": "a calculated one from the Open Quantum Materials Database"}, "values": {"refractive_index_at_long_wavelengths": 2.17, "electronic_permittivity": 4.72, "refractive_index_at_589_nm": 2.27, "refractive_index_at_589_nm_by_polarisation": {"across c": 2.29, "along c": 2.23}, "birefringence_at_long_wavelengths": 0.057, "birefringence_at_589_nm": 0.061, "abbe_number": 14, "onset_of_direct_absorption_at_1_per_μm_eV": 3.06, "onset_above_band_gap_eV": 0.05, "onset_of_direct_absorption_at_10_per_μm_eV": 3.85, "direct_absorption_at_589_nm_per_μm": 0, "efficiency_of_an_ideal_solar_cell_0.5_μm_thick_by_direct_absorption_percent": 3.8}, "ground_state": {"method": "r²SCAN", "program": "dft", "energy_above_hull_meV_per_atom": 17, "magnetic_order": "none"}, "notes_on_the_results": {"notes": ["Every transition is moved up by 0.69 eV, which without the coupling would make the least direct gap 4.47 eV, as in HSE06. The coupling narrows r²SCAN's least direct gap by 1.46 eV, to 2.32 eV, which the shift makes 3.01 eV. The band gap is taken as 3.01 eV too, since the change in r²SCAN's would leave the one in HSE06 at 3.02 eV, above that direct gap.", "The polarisations' onsets lie close together: their spread, from where one reaches 1 per μm to where all do, is 0.01 eV.", "Up to 10 eV, the mean ε₂, smoothed by 0.1 eV, has peaks of 4.2 at 4.2 eV, 5.2 at 5.1 eV, 6.3 at 6.6 eV and 4.8 at 8.2 eV.", "Sunlight (AM1.5G) offers 1.8 mA/cm² above the band gap of 3.01 eV, of which a film 500 nm thick on a mirror, with no reflection at its front, absorbs 1.5. With only the radiative loss of a perfect absorber with that gap, a film's efficiency would be 3.8%.", "Without the coupling, by the same functional and shift, absorption would reach 1 per μm at 4.47 eV, which is 0.76 eV above its band gap of 3.71 eV; the index at 589 nm would be 2.16; the Abbe number would be 23.1; a film's efficiency would be 0.0%.", "The remaining notes are on the crystal's structure and ground state.", "Another structure of this formula, a measured one (COD 7209481) in space group P2_1/c, lies 17 meV per atom below the crystal.", "Without spin–orbit coupling, a wide gap in r²SCAN of an oxide of Bi is typically within about 10% of the measured edge of absorption."]}, "run_times": {"this_property": ["r²SCAN single point (10 atoms, 108 k-points): 5 s on 4 vCPUs (AMD EPYC).", "HSE06 single point with band energies (10 atoms, 50 k-points, bands at 2 k-points): 10 s on 16 vCPUs (AMD EPYC).", "r²SCAN+SOC single point with band energies (10 atoms, 108 k-points, with a search for the band edges over many further k-points): 6 s on 16 vCPUs (AMD EPYC).", "r²SCAN+SOC single point with independent-particle optics (10 atoms, 128 k-points, 16,000-point k-mesh for the optics, 132 bands): 7.7 min on 16 vCPUs (AMD EPYC).", "r²SCAN single point with independent-particle optics (10 atoms, 128 k-points, 16,000-point k-mesh for the optics, 66 bands): 61 s on 16 vCPUs (AMD EPYC).", "r²SCAN single point with independent-particle optics (10 atoms, 196 k-points, 66 bands, k·p interpolation between the k-points): 31 s on 4 vCPUs (AMD EPYC).", "Together these used 2.4 vCPU-hours."]}}